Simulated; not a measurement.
{"formula": "CaMg2Bi2", "space_group": "P-3m1", "property": "an insulator's quasiparticle gap, as photoemission measures it", "method": {"name": "G₀W₀, starting from the crystal as relaxed in r²SCAN+rVV10", "program": "dft", "settings": {"start": "r²SCAN"}, "as_run": ["G₀W₀ from r²SCAN, by the DFT code, on the structure that r²SCAN+rVV10 relaxed in the DFT code, with the screening's full dependence on frequency and without spin–orbit coupling or phonons."], "by_quantity": ["band gap, least direct gap: G₀W₀ from r²SCAN"], "in_general": "One step of many-body perturbation theory corrects a starting functional's band edges for screened exchange and correlation. Excitons, phonons and spin–orbit coupling, which usually lower absorption edges, are left out. Started from r²SCAN it averaged 0.1 eV above 24 simple solids' measured gaps, and started from HSE06 0.3, scattering by 0.2. From r²SCAN, shallow filled d levels left gaps too narrow, by 1.4 eV in CuCl and 0.5 in ZnO, probably partly because our basis is incomplete. The DFT code calculates the quasiparticle levels. Our own scripts extrapolate them in plane waves and k-points, interpolate the corrections onto the crystal's denser bands, and for heavy atoms may estimate spin–orbit coupling from its effect in r²SCAN."}, "notes": ["G₀W₀ from r²SCAN, by the DFT code, on the structure that r²SCAN+rVV10 relaxed in the DFT code, with the screening's full dependence on frequency and without spin–orbit coupling or phonons."], "values": {"band_gap_by_G₀W₀_from_r²SCAN_in_eV": 1.48, "least_direct_gap_by_G₀W₀_from_r²SCAN_in_eV": 1.48, "excess_of_the_least_direct_gap_over_the_band_gap_by_G₀W₀_from_r²SCAN_in_eV": 0}, "structure": {"cell": {"a": 4.735, "c": 7.652}, "sites": [["Ca", "1a", 0, 0, 0], ["Mg", "2d", "1/3", "2/3", 0.3715], ["Bi", "2d", "1/3", "2/3", 0.7591]], "relaxed_in": "r²SCAN+rVV10", "starting_structure": "a measured one from the Crystallography Open Database"}, "notes_on_the_results": {"notes": ["Band gap by G₀W₀: 1.48 eV, direct, at Γ. In r²SCAN+rVV10 the conduction-band bottom lies elsewhere, at M. G₀W₀ puts the band there 0.17 eV above its own bottom.", "In r²SCAN without rVV10, G₀W₀'s two edge states lie 1.18 eV apart. With bare exact exchange in place of r²SCAN's exchange and correlation they would lie 5.3 eV apart, so screening takes back 3.8 eV. The quasiparticles' weights Z are 0.78 at the top and 0.79 at the bottom.", "Convergence: 100 k-points, with the screening and the empty bands cut off at 100 eV, give an unconverged 1.43 eV. Extrapolating the mesh, from 64 and 100 points, changes that by +0.05 eV. Extrapolating the basis, by runs with harder PAW files and cutoffs of up to 260 eV on a coarser mesh, and by a remainder that is fitted to higher cutoffs in small cells, changes it by 0.00 eV. The numerical error is about ±0.07 eV, mostly from the basis.", "Spin–orbit coupling narrows r²SCAN's gap by 0.58 eV. Its effect varies with k, and applied point by point it would leave G₀W₀ with about 0.94 eV."], "on_the_method": {"caveats": ["The numerical error is about ±0.07 eV, mostly from the basis."], "uncertainty_of_the_calculation": {"band gap": "0.07 eV"}}}, "run_times": {"this_calculation": ["G₀W₀@r²SCAN quasiparticle energies with their ground state, 5 runs (5 atoms): from 6 s (4 k-points, 367 bands, 100 eV screening cutoff) to 28 s (4×4×4 k-mesh, 367 bands, 100 eV screening cutoff) on 4 vCPUs (Intel Xeon), summing to 81 s.", "G₀W₀@r²SCAN quasiparticle energies with their ground state (5 atoms, 100 k-points, 367 bands, 100 eV screening cutoff): 48 s on 16 vCPUs (Intel Xeon).", "r²SCAN+rVV10 single point with band energies (5 atoms, 75 k-points, bands at 15 k-points): 6 s on 4 vCPUs (Intel Xeon).", "r²SCAN single point, 2 runs (5 atoms): 6 s (75 k-points) and 9 s (288 k-points) on 4 vCPUs (Intel Xeon).", "r²SCAN single point with band energies, 2 runs (5 atoms, 75 k-points): 6 s (bands at 25 k-points) and 10 s (bands at 68 k-points) on 4 vCPUs (Intel Xeon).", "r²SCAN+SOC single point with band energies (5 atoms, 75 k-points, with a search for the band edges over many further k-points): 5 s on 16 vCPUs (AMD EPYC).", "Together these used 22 vCPU-minutes."]}}